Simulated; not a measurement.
{"formula": "Ra2La2Mn4O11", "space_group": "Cmmm", "property": "relaxed structure and formation energy", "method": {"name": "r²SCAN+U (U = 1.7 eV on Mn)", "program": "dft", "known_error": "On oxides and halides with a U in our tests, it missed measured formation enthalpies by 0.03 eV per atom and volumes by 1% on average."}, "notes": ["DFT took every step of the relaxation. No distortion of lower symmetry was looked for, except any that an order of spins or orbitals brings, so the crystal may be unstable against one.", "The values with spin–orbit coupling rest on a further run, with no atom moved and the spins started along c. All the others leave it out.", "The hull is built from a list of measured and predicted phases of these elements, in the same method. Most of those were relaxed by a learned potential and then loosely by DFT, which in a few left the potential's cell as it was.", "The energies of the metals with a U, and of O₂, F₂ and Cl₂, each have a shift that is fitted to measured formation enthalpies.", "A label such as Mn1 counts that element's sites, in the structure's order.", "The formation energy is relative to bcc Ra, double hcp La, Mn's fitted energy and O₂'s fitted energy.", "Our list of phases has no other structure of this formula, so none was compared.", "Nearly all the compounds of Ra from which the hull is built are copies of like elements' compounds, so a missing competing phase is likelier than usual.", "Radium has no stable isotope, so this crystal is radioactive.", "Its gap is called direct or indirect in the zone of the magnetic cell, which is twice as large as the crystal's primitive cell and folds its bands.", "In our tests on oxides, the gap in r²SCAN with a U missed measured ones by 0.5 eV on average, and was about as often too wide as too narrow.", "r²SCAN+U can choose the wrong magnetic order, or give one to a crystal that really has none."], "caution": "Some of these results are doubtful; see the notes after them.", "structure": {"cell": {"a": 8.299, "b": 15.607, "c": 3.893}, "sites": [["Ra", "4e", 0.25, 0.25, 0], ["La", "4g", 0.2672, 0, 0], ["Mn", "4j", 0, 0.1185, 0.5], ["Mn", "4j", 0, 0.3761, 0.5], ["O", "2c", 0.5, 0, 0.5], ["O", "4i", 0, 0.0944, 0], ["O", "4i", 0, 0.3848, 0], ["O", "4j", 0, 0.2544, 0.5], ["O", "8q", 0.2285, 0.1047, 0.5]], "relaxed_in": "r²SCAN+U (U = 1.7 eV on Mn)", "before_relaxation": {"source": "a guess, made by putting other elements into another crystal's structure, with its cell estimated from like compounds, by learned potentials and a fit to DFT's volumes", "space_group": "Cmmm", "cell": {"a": 8.067, "b": 15.594, "c": 3.97}, "sites": [["Ra", "4e", 0.25, 0.25, 0], ["La", "4g", 0.2665, 0, 0], ["Mn", "4j", 0, 0.1217, 0.5], ["Mn", "4j", 0, 0.3749, 0.5], ["O", "2c", 0.5, 0, 0.5], ["O", "4i", 0, 0.0959, 0], ["O", "4i", 0, 0.3818, 0], ["O", "4j", 0, 0.2523, 0.5], ["O", "8q", 0.2338, 0.1081, 0.5]]}}, "values": {"formation_energy_eV_per_atom": -2.771, "energy_above_hull_meV_per_atom": 0, "band_gap_eV": 0.35, "gap_is_direct": false, "least_direct_gap_eV": 1.22, "density_g_per_cm3": 7.41, "volume_Å3_per_atom": 13.27, "magnetic_order": "antiferromagnetic", "kind_of_order_is_decided_in_this_method": true, "net_moment_μB_per_formula_unit": 0.0, "formation_energy_with_spin_orbit_eV_per_atom": -2.77, "band_gap_with_spin_orbit_eV": 0.35, "dimensions_of_bonding": 3, "is_polar": false, "nearest_neighbours_Å": {"Mn–O": 1.9, "La–O": 2.56, "Ra–O": 2.85}, "neighbours": {"Ra": "12 O at 2.85 to 3.19 Å [RaO₁₂ cuboctahedron]", "La": "10 O at 2.56 to 2.74 Å", "Mn1": "5 O (2 at 1.91, 2 at 1.98 and 1 at 2.12 Å) [MnO₅ square pyramid]", "Mn2": "6 O (4 at 1.90 to 1.95 and 2 at 2.27 Å) [MnO₆ octahedron, uneven bonds, angles 82 to 98°]", "O1": "2 Mn at 1.93 Å (180° apart) and 4 La at 2.74 Å", "O2 and O3": "2 Mn at 1.95 to 1.98 Å (158 to 172° apart), 2 La at 2.64 to 2.66 Å and 2 Ra at 2.95 to 3.19 Å", "O4": "2 Mn at 1.90 and 2.12 Å (180° apart) and 4 Ra at 2.85 Å", "O5": "2 Mn at 1.91 and 2.27 Å (166° apart), 2 La at 2.56 Å and 2 Ra at 2.99 Å"}, "shortest_distances_of_other_pairs_Å": {"La–Mn": 3.36, "Ra–Mn": 3.46, "Mn–Mn": 3.7, "La–La": 3.86, "Ra–Ra": 3.89, "Ra–La": 3.9}, "lowest_mixture_of_other_formulas": [{"formula": "RaLaMn2O5", "space_group": "P4/mmm", "share_of_atoms": 0.474, "formation_energy_eV_per_atom": -2.773, "structure_is_by_analogy": true}, {"formula": "LaMnO3", "space_group": "Pnma", "share_of_atoms": 0.263, "formation_energy_eV_per_atom": -3.01, "structure_is_from": "the Materials Project"}, {"formula": "RaMnO3", "space_group": "P6_3/mmc", "share_of_atoms": 0.263, "formation_energy_eV_per_atom": -2.487, "structure_is_by_analogy": true}], "energy_above_that_mixture_meV_per_atom": -11}, "notes_on_the_results": {"notes": ["Through its 12 O, Ra shares faces with 4 Ra, 2 La and 8 Mn, and corners with 4 Ra and 8 La. Through its 10 O, La shares faces with 2 Ra, 3 La and 4 Mn, edges with 1 La and 4 Mn, and corners with 8 Ra and 2 La. Through its 5 O, Mn1 shares faces with 4 Ra, edges with 4 La, and corners with 5 Mn (Mn–O–Mn 158 to 180°). Through its 6 O, Mn2 shares faces with 4 Ra and 4 La, and corners with 6 Mn (Mn–O–Mn 166 to 180°).", "The relaxed crystal is itself among the listed phases, one built by analogy with a form of Ba₂La₂Mn₄O₁₁.", "Occupations of the d shells' natural orbitals, out of 1 for each spin, with U = 1.7 eV on Mn: Mn1, majority 1.00 × 2, 0.99, 0.95, 0.52 and minority 0.24, 0.12, 0.10, 0.09, 0.08; Mn2, majority 1.00, 0.99 × 2, 0.96, 0.50 and minority 0.24, 0.13, 0.11, 0.09, 0.07.", "The electrons with a U may settle in several states, and this is the lowest that a search found in this cell."]}, "run_times": {"relaxation_and_ground_state": ["r²SCAN+U single point, 11 runs (spin-polarised): from 58 s (19 atoms, 32 k-points) to 2.9 min (19 atoms, 72 k-points, light settings) on 4 vCPUs (Intel Xeon), summing to 19 min.", "r²SCAN+U single point, 25 runs (spin-polarised): from 22 s (38 atoms, 36 k-points, light settings) to 2.2 min (38 atoms, 96 k-points) on 16 vCPUs, summing to 22 min.", "r²SCAN+U search for the lowest filling of the orbitals, 2 runs (spin-polarised, light settings): 41 s (38 atoms, 6 k-points) and 84 s (19 atoms, 12 k-points) on 4 vCPUs (Intel Xeon).", "r²SCAN+U relaxation, 6 runs (spin-polarised): from 82 s (38 atoms, 16 k-points, 9 steps) to 7.1 min (38 atoms, 36 k-points, 7 steps) on 16 vCPUs, summing to 25 min.", "r²SCAN+U single point with band energies, 6 runs (38 atoms, spin-polarised): from 62 s (30 k-points, bands at 12 k-points) to 3.8 min (96 k-points, bands at 87 k-points) on 16 vCPUs (Intel Xeon), summing to 12 min.", "r²SCAN+U+SOC single point with band energies (38 atoms, 30 k-points, bands at 12 k-points): 15 min on 16 vCPUs (Intel Xeon).", "Together these used 21 vCPU-hours."]}}